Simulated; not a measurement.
{"formula": "Na2SrGeS4", "space_group": "R3c", "property": "relaxed structure and ground state", "method": {"name": "PBEsol", "program": "dft", "in_general": "The crystal is relaxed with density functional theory in a plane-wave PAW code, using PBEsol, a GGA functional, with spin. DFT starts from a learned potential's guess (PET-MAD or PET-OMat) where that lies near the starting structure, and from the starting structure too where the guess goes far. A few collinear magnetic orders are tried wherever a moment survives, and the relaxation keeps the starting symmetry unless such an order lowers it. All this is at 0 K, for perfectly ordered crystals, without zero-point energy, spin–orbit coupling, a Hubbard U or long-range dispersion forces."}, "structure": {"cell": {"a": 23.479, "c": 6.9}, "sites": [["Na", "18b", 0.0067, 0.4648, 0], ["Na", "18b", 0.0684, 0.3578, 0.8097], ["Sr", "18b", 0.1447, 0.0099, 0.2705], ["Ge", "18b", -0.0007, 0.1894, 0.7737], ["S", "18b", 0.0017, 0.253, 0.528], ["S", "18b", 0.0078, 0.1042, 0.6757], ["S", "18b", 0.0741, 0.2521, 0.9908], ["S", "18b", 0.1877, 0.427, 0.6093]], "relaxed_in": "PBEsol", "starting_structure": "a measured one from the Crystallography Open Database", "before_relaxation": {"space_group": "R3c", "cell": {"a": 23.543, "c": 6.946}, "sites": [["Na", "18b", 0.0043, 0.465, 0], ["Na", "18b", 0.0636, 0.3544, 0.8247], ["Sr", "18b", 0.1475, 0.0087, 0.2852], ["Ge", "18b", 0.0008, 0.1892, 0.7867], ["S", "18b", 0.0023, 0.2504, 0.5418], ["S", "18b", 0.0067, 0.1022, 0.6912], ["S", "18b", 0.0779, 0.2486, 0.9951], ["S", "18b", 0.1849, 0.4273, 0.6203]]}}, "values": {"volume_Å3_per_atom": 22.88, "density_g_per_cm3": 3.03, "formation_energy_eV_per_atom": -1.206, "band_gap_eV": 2.59, "least_direct_gap_eV": 2.59, "magnetic_order": "none"}, "measured": ["Measured at an unlisted temperature: a = 23.543 Å and c = 6.946 Å (Wu et al., Chemical Science, 2019; COD 1550650). The relaxed volume is 1.2% smaller. In the measured cell, the relaxed fractional coordinates put every atom within 0.16 Å of its measured place. One Na atom's 2 nearest Na in the measured crystal lie at a mean of 3.26 Å, and in the relaxed one the same atoms lie at a mean of 3.35 Å. Either the calculation or the measurement may be at fault, since published coordinates are often much less sure than the cell."], "notes_on_the_results": {"notes": ["Relaxed Na₂SrGeS₄: space group R3c, 48 atoms in the primitive cell, 22.88 Å³ per atom, 3.03 g/cm³", "Neighbours: Na1 has 6 S at 2.81 to 2.97 Å [NaS₆ octahedron, angles 77 to 101°]. Na2 has 6 S at 2.80 to 3.29 Å. Sr has 7 S at 2.97 to 3.19 Å. Ge has 4 S at 2.21 to 2.24 Å [GeS₄ tetrahedron, angles 103 to 114°]. S1 has 1 Ge at 2.24 Å, 5 Na (4 at 2.86 to 2.93 and 1 at 3.29 Å) and 1 Sr at 3.19 Å. S2 has 1 Ge at 2.21 Å and 3 Sr (1 at 2.97, 1 at 2.99 and 1 at 3.02 Å). S3 has 1 Ge at 2.22 Å, 4 Na (2 at 2.83, 1 at 2.84 and 1 at 3.12 Å) and 1 Sr at 3.13 Å. S4 has 1 Ge at 2.23 Å, 3 Na (1 at 2.80, 1 at 2.81 and 1 at 2.97 Å) and 2 Sr at 3.07 and 3.10 Å. The shortest Na–Na distance is 3.35 Å, Na–Ge 3.40 Å, Sr–Ge 3.63 Å and Na–Sr 3.63 Å.", "DFT ends in this structure both from the starting structure and from a learned potential's guess.", "Formation energy: −1.206 eV per atom, from bcc Na (space group Im-3m), fcc Sr (space group Fm-3m), Ge (space group Fd-3m) and orthorhombic S₈ (space group Fddd).", "Magnetism: no moments survive from a start with parallel spins.", "Band gap (PBEsol): 2.59 eV, direct, at Γ."]}, "run_times": {"this_calculation": ["The learned potential PET-MAD, first guess at the structure, which DFT may not use (48 atoms): 16 s on 4 vCPUs (Intel Xeon).", "PBEsol single point, 2 runs (48 atoms, 8 k-points, spin-polarised): 55 to 56 s each on 4 vCPUs (AMD EPYC).", "PBEsol single point (48 atoms, 54 k-points): 47 s on 16 vCPUs (Intel Xeon).", "PBEsol relaxation, 2 runs (48 atoms): 26 s (8 k-points, 6 steps) and 50 s (7 k-points, 5 steps) on 16 vCPUs.", "PBEsol single point with band energies (48 atoms, 8 k-points, bands at 26 k-points): 46 s on 16 vCPUs (AMD EPYC).", "PBEsol single point with band energies (48 atoms, 8 k-points, bands at 3 k-points): 50 s on 4 vCPUs (Intel Xeon).", "Together these used 57 vCPU-minutes."]}}